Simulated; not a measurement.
{"formula": "YCo3P2", "space_group": "Pmmn", "property": "surface energy and work function", "of": {"face": "(0 0 1)", "termination": "Y, with 2 Co at 0.59 Å beneath it as cut"}, "method": {"name": "r²SCAN on a slab", "program": "dft", "known_error": "In our r²SCAN tests on four faces of Fe and Ni, work functions were 0.25 to 1.0 eV too low, and Fe's mean surface energy matched measurement; other magnets' are untested."}, "notes": ["The slab was started in the crystal's magnetic order, and no other was tried at the face.", "The surface stress is rough: in our test on one face of a metal, it went from 0.8 to 1.9 N/m with the mesh and the thickness.", "The moments are sizes, for each element's outermost atoms, however deep those lie. Each is within a sphere whose radius is about 0.4 of its atom's shortest bond, so a change in that bond at the face changes the value by that alone.", "The cut breaks 31.2 Y–Co (3.02 to 3.07 Å), 10.4 Co–Co (2.68 Å), 10.4 Co–P (2.24 Å) and 10.4 Y–P (2.84 Å) bonds per nm², for the two new faces together.", "The slab is bare and stoichiometric. A learned potential (PET-OMat) chose its cut and starting positions, from which r²SCAN relaxed it. A reconstruction may have been missed, and no other thickness was tried.", "The remaining notes are on the crystal's structure and ground state.", "r²SCAN puts the magnetic metals Cr, Fe and Co too low in energy beside many of their compounds, so one that has been made can seem unstable, most of all where that element is among its competing phases.", "r²SCAN can give a metal moments that are too large, or that the real one lacks, and can choose the wrong order."], "structure": {"origin_choice": 2, "cell": {"a": 3.689, "b": 10.424, "c": 12.118}, "sites": [["Y", "2a", 0.25, 0.25, 0.0211], ["Y", "4e", 0.25, 0.0672, 0.294], ["Co", "2a", 0.25, 0.25, 0.4868], ["Co", "2b", 0.25, 0.75, 0.3454], ["Co", "2b", 0.25, 0.75, 0.7968], ["Co", "4e", 0.25, 0.1305, 0.7895], ["Co", "4e", 0.25, 0.5467, 0.0694], ["Co", "4e", 0.25, 0.5834, 0.505], ["P", "2b", 0.25, 0.75, 0.1576], ["P", "2b", 0.25, 0.75, 0.618], ["P", "4e", 0.25, 0.0965, 0.6059], ["P", "4e", 0.25, 0.56, 0.8848]], "relaxed_in": "r²SCAN", "starting_structure": "a calculated one from the Materials Project", "slab": {"atoms": 36, "thickness_A": 12.1, "surface_cell": {"a": 3.69, "b": 10.42, "gamma": 90.0}}}, "values": {"surface_energy_J_per_m2": 1.78, "work_function_eV": 3.07, "tensile_surface_stress_averaged_over_directions_N_per_m": -0.4, "outer_atoms_move_out_from_slab_middle_A": {"Y": -0.19}, "moment_within_spheres_of_topmost_atoms_μB": {"Co": 1.26}, "their_moment_within_spheres_in_the_crystal_μB": {"Co": 0.21}}, "ground_state": {"method": "r²SCAN", "program": "dft", "energy_above_hull_meV_per_atom": 8, "magnetic_order": "ferrimagnetic"}, "run_times": {"this_property": ["The learned potential PET-OMat, first guess at the structure, which DFT may not use (36 atoms): 18 s on 4 vCPUs (Intel Xeon).", "The learned potential PET-OMat, screening and relaxations of candidate slabs, 4 runs: from 73 s (at most 96 atoms, 1 face) to 2.9 min (at most 116 atoms, 5 faces) on 16 vCPUs, summing to 7.5 min.", "r²SCAN relaxation in a fixed cell, 5 runs (spin-polarised, cell with vacuum): from 2.2 min (36 atoms, 40 k-points, 5 steps) to 40 min (72 atoms, 20 k-points, 9 steps) on 16 vCPUs (Intel Xeon), summing to 75 min.", "r²SCAN single point, 9 runs (spin-polarised): from 2.0 min (36 atoms, 90 k-points, cell with vacuum) to 18 min (72 atoms, 45 k-points, cell with vacuum) on 16 vCPUs, summing to 60 min.", "Together these used 38 vCPU-hours.", "These runs were for 5 cuts of its faces together."]}}